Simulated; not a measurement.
{"formula": "MgZr2Ir2", "space_group": "P4/mbm", "property": "optical response and colour of a metal", "method": {"name": "r²SCAN", "program": "dft", "known_error": "In our tests on 21 metals, its reflectance near 633 nm missed the measured one by 4 percentage points in the median, but by 19 to 28 in copper, TiN and AuAl₂, and in an earlier test by 38 in VN."}, "notes": ["The spectrum is that of independent particles, without local fields or spin–orbit coupling. The free electrons' damping isn't calculated, but taken as 0.1 eV. The transitions between bands are smeared by 0.1 eV, and their lifetimes, which would smooth peaks and dips, are left out.", "A reflectance is a flat surface's at normal incidence, and the colour is that of its mirror reflection in daylight. They and ε are means over polarisations. The film is free-standing and has that mean ε, and the sunlight is AM1.5G. The sphere is far smaller than the wavelength, and a value for a range is a mean over photon energy. The dip is the lowest clear local minimum from 390 to 750 nm, and its place is only rough.", "The lowest plasmon is taken as the first energy at which ε₁ rises through zero with an ε₂ under 2, or under 5 if that zero is sharp. The strongest peak of energy loss can lie far higher. Over 8 eV ε₁ often grazes zero, so the plasmon can be many eV wide, and another zero could have counted. Its energy hasn't been tested against measurement."], "values": {"unscreened_plasma_energy_of_free_electrons_eV": 4.13, "least_unscreened_plasma_energy_over_polarisations_eV": 3.59, "polarisation_of_plasmon_and_onset": "across c", "lowest_plasmon_eV": 13.93, "interband_onset_eV": null, "reflectance_percent": {"450 nm": 51, "550 nm": 47, "633 nm": 46, "650 nm": 47}, "permittivity_at_633_nm": {"ε1": 4.0, "ε2": 17}, "dip_in_reflectance": {"wavelength_nm": 610, "reflectance_percent": 46}, "interband_ε2": {"0.5 eV": 59, "0.75 eV": 33, "1 eV": 25, "1.25 eV": 22, "1.5 eV": 19, "2 eV": 16, "3 eV": 15, "5 eV": 13}, "colour_CIELAB": {"L*": 74, "a*": 0, "b*": -4, "C*": 4}, "sunlight_absorbed_by_an_opaque_piece_percent": 45, "daylight_through_a_10_nm_film_percent": 26, "width_of_hyperbolic_range_eV": 0.0, "absorption_of_a_small_sphere_in_water_um2_per_um3": {"400 to 700 nm": 13, "700 to 1350 nm": 7.1}, "mean_interband_ε2_from_800_to_2500_nm": 29}, "structure": {"cell": {"a": 7.745, "c": 3.164}, "sites": [["Mg", "2a", 0, 0, 0], ["Zr", "4h", 0.1575, 0.6575, 0.5], ["Ir", "4g", 0.3607, 0.8607, 0]], "relaxed_in": "r²SCAN", "starting_structure": "a calculated one from the Alexandria database"}, "ground_state": {"method": "r²SCAN", "program": "dft", "energy_above_hull_meV_per_atom": 54, "magnetic_order": "none"}, "notes_on_the_results": {"notes": ["The free electrons' plasma energy is 4.13 eV (4.4 across c and 3.6 along c). The plasmon is given for light polarised across c, where the crystal conducts best. That polarisation's ε₁ first rises through zero at 1.53 eV, but with an ε₂ of 15 that is too damped to count as a plasmon. The lowest zero that is sharp, or has little loss, is the plasmon at 13.93 eV.", "Up to 8 eV, the mean ε₂ of the transitions between bands has a local peak of 20 at 2.6 eV. For light polarised across c, the ε₂ of the transitions between bands is already over 1 at 0.3 eV, the lowest energy that is looked at, so no onset is given. A clear window, in which it stays under 1 just above the plasmon, is looked for only where the plasmon lies under 5 eV.", "At 633 nm, by axis, ε is 5.6 + 13i across c and 0.68 + 25i along c. Depending on the polarisation, it reflects 41% across c and 57% along c, a contrast of 16 points.", "The absorption of a small sphere of it in water has no strong, clear peak between 0.5 and 5 eV, but rises to 41 μm² per μm³ by 5 eV. The sphere's plasmon needs ε₁ near −3.5 and a small ε₂.", "From 3.00 eV to 4.31 eV, ε₁ is negative for one polarisation and positive for another, and that is the widest of several such stretches. But to count as hyperbolic it has to be larger in size than ε₂ in both, and no such range is 0.05 eV wide. Within that stretch it comes nearest at 3.49 eV, where ε is 1.9 + 12i across c and −2.3 + 14i along c."]}, "run_times": {"this_property": ["r²SCAN single point with independent-particle optics (10 atoms, 288 k-points, 144-point k-mesh for the optics, 166 bands, k·p interpolation between the k-points): 3.4 min on 4 vCPUs (Intel Xeon)."]}}